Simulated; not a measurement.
{"material": "amorphous Ge₃₂Te₅₀S₁₈", "family": "infrared chalcogenide glasses", "design": {"base": "Te", "second": "S", "second_percent": 18, "third": "Ge", "third_percent": 32, "fourth": null, "fourth_percent": 0}, "nominal_atomic_percent": {"Ge": 32.0, "S": 18.0, "Te": 50.0}, "method": "One cell of this glass, which learned potentials quenched from the melt and DFT then relaxed. One cell's values scatter about the glass's. The melts were cooled under a load, which was chosen to bring six trial glasses near their measured densities. So fast a quench leaves more disorder than a real glass has, and the composition may really crystallise or unmix. VASP then calculated the cells in r²SCAN+rVV10 at one k-point, without spin. A cell counts as relaxed if no force is over 0.15 eV/Å. A learned potential proposes how the ions follow a strain or a field, and directions in which it slides are pinned. That can leave one cell's modulus a fifth too high. The moduli are Voigt's averages, an upper bound. Neighbours are counted within 0.4 Å of the sum of their covalent radii but not across four-membered rings, and their means are over the atoms. The mean bond length averages each kind of bond's median. The formation energy is from the elements' crystals and molecules, whose runs had their own cutoff and k-meshes, with no correction. The electrons' responses are plain r²SCAN's. The spectrum is of independent electrons on a finer mesh, with the empty bands raised by HSE06's shift. Tauc's line is fitted where α is 100,000 to 400,000 per cm. The index is at 1550 nm, from that spectrum alone. The index leaves out the defects' absorption, below the Tauc gap or under 0.25 eV in r²SCAN. A nearly gapless cell's index can be a fifth from the others'.", "check_against_measurements": {"summary": "Against measurements on chalcogenide films and glasses, this method's mean error, and its root-mean-square error in a change, were: density 3% low and 4% (32 cases, and 1 with no value); Young's modulus 14% low and 20% (32 cases); index 7% high and 11% (18 cases); dielectric constant κ 4% high and 24% (8 cases, and 2 with no value); Tauc gap 22% low and 29% (27 cases). Over amorphous materials of all sorts, they were 1% high and 2% for 50 bond lengths, and 1% high and 13% for 53 coordination numbers. Between like materials the Tauc gap did no better than predicting no change. There were too few cases to judge dielectric constant κ. No formation energy or thermal conductivity was compared.", "properties": {"density": {"bar": "met", "least_change_taken_as_resolved": "10%"}, "Young's modulus": {"bar": "missed, with an error in a change of 20%, against a bar of 13% and 44% for predicting no change", "least_change_taken_as_resolved": "22%"}, "refractive index": {"bar": "missed, with an error in a change of 11%, against a bar of 3.5% and 22% for predicting no change", "least_change_taken_as_resolved": "13%"}, "mean bond length": {"bar": "missed, with an error in a change of 2.7% among films, against a bar of 2% and 22% for predicting no change", "least_change_taken_as_resolved": "4%"}, "mean coordination number": {"bar": "missed, with an error in a change of 13% (15% among films), against a bar of 10% and 69% for predicting no change", "least_change_taken_as_resolved": "17%"}}, "failed": {"Tauc gap, between like materials": "an error in a change of 29%, against a bar of 9% and 24% for predicting no change"}}, "atoms_in_the_cell": {"Ge": 32, "S": 18, "Te": 50}, "density_g_per_cm3": 4.912, "youngs_modulus_gpa": 22.584, "mean_coordination": 2.7, "mean_bond_length_angstrom": 2.574, "formation_energy_ev_per_atom": -0.021, "refractive_index": 3.93, "tauc_gap_ev": 0.637, "bulk_modulus_gpa": 17.194, "shear_modulus_gpa": 8.814, "hse06_gap_between_levels_at_gamma_ev": 0.42, "failures": ["It gave no response to a field. Its gap in r²SCAN is under 0.25 eV, which is too narrow for a finite field."], "structure_from_the_learned_potential": {"cubic_cell_side_angstrom": 14.539, "positions_angstrom": {"Ge": [[5.903, 11.549, 3.074], [12.729, 2.501, 4.644], [9.67, 10.04, 11.517], [5.643, 6.317, 1.724], [6.552, 7.024, 12.524], [10.1, 13.48, 12.053], [0.516, 6.103, 10.566], [11.164, 2.076, 8.794], [12.865, 0.325, 8.375], [8.478, 7.586, 9.489], [9.459, 11.554, 4.136], [0.103, 2.804, 11.352], [13.823, 8.353, 5.508], [5.578, 14.07, 11.154], [5.194, 8.722, 1.974], [3.714, 11.713, 8.227], [12.593, 6.617, 10.031], [2.903, 10.254, 4.586], [3.316, 6.288, 13.255], [4.02, 13.734, 13.257], [10.178, 6.178, 12.901], [7.445, 0.393, 14.117], [10.492, 6.94, 6.12], [6.429, 3.586, 0.101], [10.105, 3.442, 7.007], [13.755, 4.784, 4.759], [3.357, 0.532, 7.441], [9.261, 13.081, 8.367], [11.539, 11.226, 0.864], [12.247, 6.182, 3.392], [14.029, 3.728, 1.612], [6.174, 11.792, 6.095]], "S": [[1.454, 4.135, 10.06], [12.182, 7.074, 12.236], [2.259, 13.097, 7.216], [10.111, 6.523, 3.982], [13.454, 8.069, 3.333], [6.741, 1.284, 12.188], [11.803, 8.729, 6.511], [5.76, 12.592, 8.25], [10.295, 8.892, 9.68], [4.57, 8.097, 13.469], [8.63, 13.089, 13.889], [0.804, 4.619, 3.192], [2.024, 0.091, 12.947], [7.37, 5.762, 0.434], [11.494, 5.215, 7.116], [3.793, 12.131, 3.659], [13.01, 1.919, 2.522], [6.392, 9.443, 3.786]], "Te": [[7.73, 13.366, 3.352], [8.871, 2.274, 0.786], [10.192, 2.261, 4.734], [1.628, 2.345, 6.61], [11.9, 12.461, 8.575], [5.963, 10.781, 0.484], [1.93, 7.888, 9.247], [8.797, 5.359, 10.703], [8.82, 8.547, 13.45], [11.713, 11.213, 12.692], [5.235, 0.163, 0.999], [11.374, 13.694, 1.707], [5.193, 0.639, 5.58], [2.703, 8.482, 2.693], [7.263, 1.032, 7.37], [8.698, 10.768, 6.535], [4.06, 3.947, 7.359], [3.861, 5.753, 5.285], [0.522, 10.675, 5.634], [3.957, 1.358, 9.848], [9.199, 1.062, 10.031], [13.994, 10.423, 1.088], [11.757, 12.689, 4.305], [0.651, 13.469, 2.206], [0.325, 0.512, 10.001], [14.009, 9.258, 9.359], [10.567, 2.812, 13.114], [6.226, 8.768, 10.191], [0.971, 2.474, 14.38], [8.019, 11.772, 10.504], [12.083, 5.375, 0.997], [9.699, 9.845, 2.115], [4.736, 4.754, 11.624], [0.785, 6.605, 13.138], [3.15, 11.234, 10.734], [3.217, 11.443, 14.349], [4.394, 9.618, 6.709], [3.594, 4.926, 0.93], [12.244, 3.726, 10.518], [8.033, 7.138, 6.949], [0.459, 6.211, 6.581], [4.815, 6.267, 9.292], [5.893, 2.733, 2.681], [6.385, 5.279, 4.065], [7.544, 3.849, 7.361], [13.964, 0.481, 5.915], [2.163, 1.186, 2.113], [0.485, 12.687, 14.034], [12.072, 0.508, 13.234], [0.459, 11.667, 10.504]]}}, "structure_relaxed_by_dft": {"cubic_cell_side_angstrom": 14.64, "positions_angstrom": {"Ge": [[5.877, 11.621, 3.139], [12.863, 2.481, 4.635], [9.692, 10.156, 11.566], [5.702, 6.395, 1.655], [6.605, 7.041, 12.5], [10.061, 13.578, 12.289], [0.485, 6.228, 10.637], [11.337, 2.139, 8.89], [13.014, 0.372, 8.417], [8.583, 7.641, 9.535], [9.433, 11.56, 4.198], [0.197, 2.917, 11.37], [13.951, 8.358, 5.485], [5.648, 14.194, 11.236], [5.189, 8.76, 2.034], [3.729, 11.711, 8.343], [12.665, 6.811, 10.098], [2.894, 10.288, 4.611], [3.379, 6.322, 13.298], [4.076, 13.776, 13.387], [10.297, 6.375, 13.015], [7.439, 0.429, 14.235], [10.65, 6.929, 6.148], [6.424, 3.612, 0.199], [10.213, 3.443, 7.09], [13.877, 4.769, 4.755], [3.387, 0.456, 7.536], [9.457, 13.341, 8.316], [11.619, 11.324, 0.97], [12.355, 6.16, 3.383], [14.156, 3.731, 1.582], [6.184, 11.899, 6.179]], "S": [[1.437, 4.305, 9.997], [12.284, 7.299, 12.303], [2.255, 13.13, 7.372], [10.226, 6.495, 4.013], [13.529, 8.091, 3.318], [6.804, 1.304, 12.273], [11.947, 8.738, 6.537], [5.799, 12.541, 8.413], [10.33, 9.063, 9.697], [4.667, 8.118, 13.517], [8.639, 13.195, 14.076], [0.813, 4.635, 3.16], [2.085, 0.027, 12.988], [7.465, 5.787, 0.479], [11.637, 5.205, 7.169], [3.755, 12.195, 3.687], [13.1, 1.936, 2.494], [6.375, 9.514, 3.845]], "Te": [[7.729, 13.42, 3.384], [8.903, 2.285, 0.781], [10.316, 2.27, 4.802], [1.676, 2.289, 6.651], [12.06, 12.589, 8.652], [5.917, 10.823, 0.544], [1.847, 7.996, 9.199], [8.972, 5.441, 10.773], [8.759, 8.685, 13.476], [11.702, 11.406, 12.813], [5.23, 0.262, 0.99], [11.275, 13.76, 1.896], [5.262, 0.507, 5.694], [2.694, 8.447, 2.764], [7.25, 1.037, 7.57], [8.651, 10.783, 6.552], [4.16, 3.912, 7.316], [3.805, 5.778, 5.277], [0.527, 10.695, 5.705], [4.008, 1.362, 9.909], [9.368, 1.02, 10.105], [14.091, 10.588, 1.185], [11.684, 12.794, 4.45], [0.612, 13.561, 2.148], [0.319, 0.567, 10.055], [14.086, 9.401, 9.356], [10.594, 2.811, 13.152], [6.29, 8.758, 10.216], [0.95, 2.456, 14.448], [8.279, 12.184, 10.603], [12.161, 5.343, 0.964], [9.816, 9.86, 2.192], [4.756, 4.73, 11.646], [0.87, 6.765, 13.208], [3.17, 11.167, 10.856], [3.172, 11.49, 14.471], [4.413, 9.679, 6.716], [3.602, 5.012, 0.92], [12.373, 3.807, 10.616], [8.209, 7.105, 6.998], [0.481, 6.22, 6.592], [4.788, 6.176, 9.286], [5.992, 2.814, 2.822], [6.358, 5.374, 4.069], [7.63, 3.846, 7.388], [14.133, 0.489, 5.928], [2.174, 1.184, 2.046], [0.514, 12.814, 14.077], [12.036, 0.512, 13.289], [0.521, 11.712, 10.676]]}}, "run_times": ["melt and quench on a learned NEP in LAMMPS, and an anneal on PET-MAD-S 1.6, 6 runs (100 atoms): 973 to 1,329 s each on 4 vCPUs (AMD EPYC).", "r²SCAN+rVV10 relaxation in VASP, 6 runs (100 atoms): 901 to 2,391 s each on 16 vCPUs (AMD EPYC).", "a step, with no result, 4 runs: 119 to 194 s each on 16 vCPUs (AMD EPYC).", "r²SCAN+rVV10 elastic constants in VASP, 6 runs (100 atoms): 951 to 1,457 s each on 16 vCPUs (AMD EPYC, Intel Xeon).", "HSE06 levels in VASP, 4 runs (100 atoms): 160 to 216 s each on 16 vCPUs (AMD EPYC, Intel Xeon).", "r²SCAN optical spectrum in VASP, 4 runs (100 atoms): 453 to 979 s each on 16 vCPUs (AMD EPYC, Intel Xeon)."]}